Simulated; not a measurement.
{"formula": "Ba3GeO5", "space_group": "R3m", "property": "refractive index and optical absorption", "method": {"name": "r²SCAN by independent particles, moved to HSE06's gap, without excitons, local fields, phonons or spin–orbit coupling", "program": "dft", "known_error": "In our tests on 54 crystals with direct gaps over 1.2 eV, it missed the refractive index measured below the gap by 3% on average, while Abbe numbers were about a quarter too high, and absorption near the edge was often only half the measured."}, "notes": ["The remaining notes are on the crystal's structure and ground state.", "The gap in r²SCAN is typically 20 to 30% too narrow, by our tests."], "structure": {"cell": {"a": 7.975, "c": 28.396}, "sites": [["Ba", "9b", 0.1567, 0.8433, 0], ["Ba", "9b", 0.1659, 0.8341, 0.7772], ["Ba", "9b", 0.1767, 0.8233, 0.5548], ["Ge", "3a", 0, 0, 0.2215], ["Ge", "3a", 0, 0, 0.4404], ["Ge", "3a", 0, 0, 0.6611], ["O", "3a", 0, 0, 0.0562], ["O", "3a", 0, 0, 0.1595], ["O", "3a", 0, 0, 0.3779], ["O", "3a", 0, 0, 0.5987], ["O", "3a", 0, 0, 0.8291], ["O", "3a", 0, 0, 0.9431], ["O", "9b", 0.1204, 0.8796, 0.6822], ["O", "9b", 0.1209, 0.8791, 0.4611], ["O", "9b", 0.2121, 0.7879, 0.9079]], "relaxed_in": "r²SCAN", "starting_structure": "a calculated one from the Alexandria database"}, "values": {"refractive_index_at_long_wavelengths": 1.82, "electronic_permittivity": 3.3, "refractive_index_at_589_nm": 1.85, "refractive_index_at_589_nm_by_polarisation": {"across c": 1.85, "along c": 1.84}, "birefringence_at_long_wavelengths": 0.005, "birefringence_at_589_nm": 0.005, "abbe_number": 38, "onset_of_direct_absorption_at_1_per_μm_eV": 4.48, "onset_above_band_gap_eV": 0.23, "onset_of_direct_absorption_at_10_per_μm_eV": 5.52, "direct_absorption_at_589_nm_per_μm": 0, "efficiency_of_an_ideal_solar_cell_0.5_μm_thick_by_direct_absorption_percent": 0.0}, "measured": ["Measured on Ba3GeO5 (tetragonal): refractive index 1.9 (at 589 nm, least principal value).", "Measured on Ba3GeO5 (tetragonal): refractive index 1.91 (at 589 nm, greatest principal value)."], "ground_state": {"method": "r²SCAN", "program": "dft", "energy_above_hull_meV_per_atom": 51, "magnetic_order": "none"}, "notes_on_the_results": {"notes": ["Every transition is moved up by 0.95 eV, which makes the least direct gap 4.25 eV, as in HSE06. That is also its band gap.", "The transition across r²SCAN's least direct gap, at Γ, is weak: its Kane energy 2|p|²/m is 0.31 eV, as a mean over polarisations (0.00 across c and 0.93 along c). The first transition at that point whose mean Kane energy is 1 eV or more lies 1.86 eV higher.", "Some polarisation reaches 1 per μm at 4.40 eV, and at 4.51 eV all of them do, a spread of 0.11 eV. By axis, it is first reached at 4.51 eV across c and 4.40 eV along c.", "Up to 11 eV, the mean ε₂, smoothed, has peaks of 3.8 at 8.0 eV and 3.5 at 10.2 eV.", "The onsets share the error of HSE06's gap. In our tests on crystals other than halides to which it gave 4 to 6 eV, HSE06 missed 14 measured band gaps by 0.4 eV on average, nearly always too narrow, and 28 edges of absorption by as much, either way.", "The remaining notes are on the crystal's structure and ground state.", "The crystal lies 51 meV per atom above another structure of this formula, one from the Materials Project in space group P4/ncc."]}, "run_times": {"this_property": ["HSE06 single point with band energies (27 atoms, 16 k-points, bands at 2 k-points): 65 s on 16 vCPUs (AMD EPYC).", "r²SCAN single point with independent-particle optics, 2 runs (27 atoms, 36 k-points): 62 s (1 k-point for the optics, 93 empty bands) and 34 min (146 empty bands) on 4 vCPUs (AMD EPYC).", "Together these used 2.6 vCPU-hours."]}}